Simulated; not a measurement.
{"formula": "Mn5Rh6Si", "space_group": "Immm", "property": "altermagnetism and spin splitting", "method": {"name": "r²SCAN", "program": "dft", "known_error": "Its classing of a given order agreed with a second analysis for all 137 antiferromagnets in our tests, so it is as sure as the calculated order and structure."}, "notes": ["These values belong to the calculated collinear order, which may well not be the real one, and another order would have others.", "The remaining notes are on the crystal's structure and ground state.", "r²SCAN can give a metal moments that are too large, or that the real one lacks, and can choose the wrong order.", "r²SCAN's large moments on Mn made several metals' volumes over 5% too large in our tests."], "caution": "The crystal's structure or ground state is in some doubt; see the notes after the results.", "values": {"is_altermagnet": false, "largest_spin_moment_within_a_sphere_μB": 3.94}, "structure": {"cell": {"a": 4.213, "b": 6.175, "c": 12.661}, "sites": [["Mn", "2a", 0, 0, 0], ["Mn", "4i", 0, 0, 0.3253], ["Mn", "4j", 0.5, 0, 0.1622], ["Rh", "4h", 0, 0.2282, 0.5], ["Rh", "8l", 0, 0.2599, 0.1613], ["Si", "2d", 0.5, 0, 0.5]], "relaxed_in": "r²SCAN", "starting_structure": "a calculated one from the Alexandria database"}, "ground_state": {"method": "r²SCAN", "program": "dft", "energy_above_hull_meV_per_atom": 0, "magnetic_order": "antiferromagnetic"}, "notes_on_the_results": {"notes": ["In the calculated order, spins are opposed in half of the Mn1–Mn3 pairs at 2.94 Å and in none of the Mn2–Mn3 pairs at 2.95 Å. An element's sites are numbered as they come in the structure. The real crystal's pattern can be another.", "It isn't an altermagnet, since a translation takes one spin's atoms to the other's, which makes the two spins' bands the same at every k-point. None of the orders that were searched is one.", "The remaining notes are on the crystal's structure and ground state.", "In its magnetic order, a distortion shifts atoms by up to 0.02 Å, which is averaged out in the structure that is given."]}}